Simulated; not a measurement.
{"formula": "Sc3FeRh4", "space_group": "P4/mmm", "property": "orbital make-up of the electronic states", "method": {"name": "r²SCAN, with Löwdin's projections of the states", "program": "our DFT code", "known_error": "In our tests on 61 crystals, our DFT code and VASP agreed within 0.05 eV on a centre and 1 point on a share nine times in ten, but another choice of orbitals often changes a share by 10 to 60% of itself, and typically moves a centre by 0.1 eV, or by 0.3 for an early metal's d and 0.7 for a metal's p."}, "notes": ["Our DFT code projects the states on free atoms' orbitals, made orthogonal by Löwdin's method, and our own script averages over energy, so counts and shares are approximate.", "A shell's centre is the mean energy of the middle 80% of its filled states, over all its element's atoms, and its marks are the means around their 10% and 90% points. Its count includes its share of the bonds, so a formally empty shell has one too.", "Energies are from the Fermi level, and states are counted down to −12 eV, or −17 for Sc 3d. A shell may have gaps between its marks, so its centre is a mean and needn't be a level. Weight in a distant band can pull a mark far out, and the centre too.", "Densities of states are of both spins, and are converged to about 5%, except beside narrow peaks and in dips. Those at the Fermi level are averaged over about 0.1 eV, so beside a steep edge they take in its tail.", "The rest of the states lies in shells that aren't named, such as most elements' outer s, or in no orbital, as between the atoms. Most metals' empty p shells aren't projected on, so their neighbours' counts and shares take in part of that weight.", "The d shell of Sc is wide enough to take in part of the neighbours' states, so its weight in the filled states and at the Fermi level can be too high.", "The remaining notes are on the crystal's structure and ground state.", "r²SCAN puts the magnetic metals Cr, Fe and Co too low in energy beside many of their compounds, so one that has been made can seem unstable, most of all where that element is among its competing phases.", "r²SCAN can give a metal moments that are too large, or that the real one lacks, and can choose the wrong order."], "values": {"filled_shells": {"Sc 3d": {"electrons_per_atom": 1.8, "centre_eV": -2.76, "lower_mark_eV": -4.4, "upper_mark_eV": -0.8}, "Fe 3d": {"electrons_per_atom": 6.4, "centre_eV": -4.25, "lower_mark_eV": -5.6, "upper_mark_eV": -1.7}, "Rh 4d": {"electrons_per_atom": 8.4, "centre_eV": -2.99, "lower_mark_eV": -4.4, "upper_mark_eV": -1.7}}, "states_at_the_fermi_level_per_eV_per_atom": 0.32, "mean_states_per_eV_per_atom_in_ranges_from_the_fermi_level": {"−1.5 to 0 eV": 0.39, "−0.3 to 0 eV": 0.23, "0 to 0.3 eV": 0.74, "0 to 1.5 eV": 0.91}, "shares_at_the_fermi_level_percent": {"Rh 4d": 35, "Fe 3d": 23, "Sc 3d": 23, "the rest": 18}, "states_at_the_fermi_level_per_eV_per_atom_of_its_element": {"Sc 3d": 0.2, "Fe 3d": 0.59, "Rh 4d": 0.22}}, "structure": {"cell": {"a": 3.166, "c": 12.56}, "sites": [["Sc", "1a", 0, 0, 0], ["Sc", "2g", 0, 0, 0.2583], ["Fe", "1b", 0, 0, 0.5], ["Rh", "2h", 0.5, 0.5, 0.129], ["Rh", "2h", 0.5, 0.5, 0.3875]], "relaxed_in": "r²SCAN", "starting_structure": "a calculated one from the Alexandria database"}, "ground_state": {"method": "r²SCAN", "program": "our DFT code", "energy_above_hull_meV_per_atom": 34, "magnetic_order": "antiferromagnetic"}, "notes_on_the_results": {"notes": ["Within 1.5 eV of the Fermi level the density of states, per eV and atom and averaged over about 0.1 eV, is highest (1.12) at +1.05 eV. Within 1.5 eV of the Fermi level it is lowest (0.23) at −0.20 eV."]}, "run_times": {"this_property": ["Our DFT code, r²SCAN single point with density of states (16 atoms, 363 k-points, 1,323-point k-mesh for the density of states, spin-polarised): 94 s on 16 vCPUs (AMD EPYC)."]}}